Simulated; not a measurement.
{"formula": "Ta4Co5As5", "space_group": "I-4", "property": "point defect", "of": {"defect": "Ge on As's site", "site": ["As", "8g", 0.0946, 0.2124, 0.7512]}, "method": {"name": "HSE06 supercell at one k-point, with the atoms held where r²SCAN left them after a search in PBEsol, and corrected for its size", "program": "VASP 6.6.1, with our DFT code for the band gap and the permittivities, and pydefect 0.10.1 for the correction"}, "notes": ["Each charge's spin was chosen at a k-point that splits degenerate levels, and in PBEsol unless another came close there, so a higher one may be the true one. Only the nearest neighbours are listed, so longer bonds may be left out.", "The remaining notes are on the crystal's structure and ground state.", "The gap in r²SCAN is typically 20 to 30% too narrow, by our tests."], "caution": "Some of these results are doubtful; see the notes after them.", "structure": {"cell": {"a": 8.854, "c": 5.656}, "sites": [["Ta", "8g", 0.0979, 0.2003, 0.2517], ["Co", "2a", 0, 0, 0], ["Co", "8g", 0.1061, 0.7095, 0.4876], ["As", "2c", 0, 0.5, 0.25], ["As", "8g", 0.0946, 0.2124, 0.7512]], "relaxed_in": "r²SCAN", "starting_structure": "a calculated one from the Open Quantum Materials Database"}, "values": {"host_band_gap_eV": 1.89, "stable_charges": [1, 0, -1], "transition_levels": [{"charges": "+1/0", "above_valence_band_eV": 0.96, "below_conduction_band_eV": 0.92}, {"charges": "0/-1", "above_valence_band_eV": 1.13, "below_conduction_band_eV": 0.76}]}, "ground_state": {"method": "r²SCAN", "program": "our DFT code", "energy_above_hull_meV_per_atom": 0, "magnetic_order": "none"}, "notes_on_the_results": {"notes": ["Charges from +1 to −1 were calculated, in a supercell of 56 atoms whose images lie 10.5 Å apart. There, at one mean-value k-point, away from Γ, VASP relaxed ten defect structures with PBEsol, and then, with r²SCAN, the best at each charge that the defect held. A relaxation stops, often at its first step in the second functional, once it is predicted to gain under 4 meV more in the first or 8 meV in the second, and that gain is counted. One that runs out of steps may have up to 50 meV left. The size correction (after Kumagai and Oba) uses a static permittivity of 25. Of two sites it is on the one that is lowest at a charge of −1, by 0.22 eV in PBEsol. Its other charges were started only there, and on another site its levels may differ.", "VASP then ran HSE06 on three of the defect's structures and on the perfect cell, with the atoms held. Those are the states that were stable in r²SCAN or might become so, and the hybrid hasn't tested any other charge. The valence-band top is the perfect cell's highest level, moved by r²SCAN's step from its k-point to the true top, and the gap of 1.9 eV is HSE06's by our DFT code. These values leave out spin–orbit coupling, which narrows the ground state's gap by 0.02 eV.", "As the Fermi level rises through the gap, the defect's charge goes from +1 to 0, then −1. (+1/0) lies 0.96 eV above the valence-band top and 0.92 eV below the conduction-band bottom. (0/−1) lies 1.13 eV above the valence-band top and 0.76 eV below the conduction-band bottom.", "Counting from the valence-band top, the study from r²SCAN's energies, in the same gap, has (+1/0) at 0.73 eV; (0/−1) at 0.87 eV.", "At a charge of −1, it has 4 Co at 2.43 to 2.53 Å and 5 Ta at 2.79 to 2.90 Å, where As had 4 Co at 2.39 to 2.49 Å and 5 Ta at 2.80 to 2.90 Å. At a charge of 0, with one unpaired electron and 65% of the atoms' spin on one Co, it has 4 Co at 2.43 to 2.58 Å and 5 Ta at 2.80 to 2.89 Å, where As had 4 Co at 2.39 to 2.49 Å and 5 Ta at 2.80 to 2.90 Å. At a charge of +1, with two unpaired electrons and 70% of the atoms' spin on two Co, it has 4 Co at 2.42 to 2.54 Å and 5 Ta at 2.79 to 2.84 Å, where As had 4 Co at 2.39 to 2.49 Å and 5 Ta at 2.80 to 2.90 Å.", "The charge 0 is stable by only 0.08 eV, which is within this method's error, so it may not be stable at all. HSE06 may make the gap of a non-magnetic compound of Co far too wide, as it does pyrite's by over 1 eV, so levels may lie nearer one edge or both than is given."], "on_the_method": {"known_error": "Only two deep acceptors' levels were checked, which were 0.06 and 0.13 eV deeper than measured."}}, "run_times": {"this_property": ["Our DFT code, r²SCAN single point (14 atoms, 45 k-points): 15 s on 4 vCPUs (AMD EPYC).", "Our DFT code, HSE06 single point with band energies (14 atoms, 81 k-points, bands at 7 k-points): 3.9 min on 16 vCPUs (AMD EPYC).", "Our DFT code, r²SCAN single point with band energies (14 atoms, 5×5×5 k-mesh, bands at 4 k-points): 26 s on 4 vCPUs (AMD EPYC).", "Our DFT code, r²SCAN DFPT Γ-point phonons, permittivity and Born charges with their ground state (14 atoms, 96 k-points, further k-points of its own for the field's response): 77 s on 16 vCPUs (AMD EPYC).", "pydefect, finite-size charge corrections, 12 runs: 3 to 5 s each on 4 vCPUs (AMD EPYC), summing to 39 s.", "Its runs, timed or not, include those on the perfect crystal, and the semilocal search for the defect's structures."]}}